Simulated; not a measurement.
{"formula": "Ti6IrN", "space_group": "P-1", "property": "Bader charges", "method": {"name": "r²SCAN, with Bader's analysis of the density", "program": "our DFT code", "known_error": "In our tests on over 100 crystals, our DFT code's and VASP's mean charges of an element differed by 0.01 e in the median, and by about 0.3 e at most, in perchlorates, where our DFT code's match a calculation with all the electrons."}, "notes": ["Sites are numbered by element in the order of the structure's list, and are given only where an element's atoms differ by 0.05 e or more.", "A Bader charge is not an oxidation state: in a salt it's usually smaller, and in an alloy it also counts how the atoms share the space.", "Our own script averages the atoms' charges, and gives any maximum of the density on a bond between two like atoms of a non-metal or metalloid to those atoms.", "Electrons between the atoms, as in an electride, count as an atom's unless the density has a maximum there.", "The values leave out spin–orbit coupling."], "values": {"mean_charges_e": {"Ti": 0.82, "Ir": -3.01, "N": -1.93}, "charges_of_unlike_sites_e": {"Ti1": 0.52, "Ti2": 0.92, "Ti3": 1.03}, "mean_basin_volumes_Å3": {"Ti": 12.9, "Ir": 30.1, "N": 11.1}}, "structure": {"cell": {"a": 4.643, "b": 5.254, "c": 5.344, "alpha": 97.25, "beta": 113.01, "gamma": 90.94}, "sites": [["Ti", "2i", 0.0957, 0.6171, 0.2456], ["Ti", "2i", 0.2715, 0.1727, 0.5311], ["Ti", "2i", 0.4363, 0.7081, 0.8413], ["Ir", "1a", 0, 0, 0], ["N", "1h", 0.5, 0.5, 0.5]], "relaxed_in": "r²SCAN", "starting_structure": "a calculated one from the Alexandria database"}, "ground_state": {"method": "r²SCAN", "program": "our DFT code", "energy_above_hull_meV_per_atom": 52, "magnetic_order": "none"}, "run_times": {"this_property": ["Our DFT code, r²SCAN single point with Bader charges (8 atoms, 810 k-points): 30 s on 16 vCPUs (AMD EPYC)."]}}